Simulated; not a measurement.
{"pair": "Ni–As", "atomic_numbers": [28, 33], "series": ["Short-range repulsion between Ni and another atom", "Short-range repulsion between As and another atom"], "about": "The energy of two neutral atoms as they're pushed together, over that of the separate atoms in the same method. It sets how an ion scatters and slows in plasma etching, sputtering and implantation. Each value is that of the lowest electronic state found with the nuclei at rest. A real collision can be too fast to stay in that state, and can eject electrons, and in a solid the neighbours change the last few eV.", "method": "All-electron calculations in PySCF, spin-unrestricted, with scalar relativity (spin-free X2C), Gaussian nuclei, density fitting and no spin–orbit coupling. The basis is Dyall's uncontracted all-electron triple-zeta one, to which we added even-tempered diffuse functions, and d and f functions in its gaps. It has no counterpoise correction. Of the functionals, r²SCAN is the main one, and only ωB97M-V has a term for dispersion.", "search": "At each distance r²SCAN searched the spins and the numbers of filled σ, π, δ and φ orbitals, in the like double-zeta basis, with real orbitals and the symmetry C2v. It moved one electron at a time, tried the neighbouring distances' configurations and orbitals, and tried opposite spins on the two atoms. The other methods ranked up to twelve of its configurations within 2 eV of its lowest, in that basis. Its own lowest few and each of theirs were then run in the triple-zeta basis, where each method gives its lowest. They all start from r²SCAN's orbitals, so they can miss a state that it puts higher or lacks, as where Hartree–Fock would part the two spins further, or slide into another of the same symmetry. No solution's stability was tested, so one may be a saddle point, and too high. For each free atom, up to eight within 2 eV were run in every method. A d-block atom was also run from every high-spin filling of its s and d orbitals, and of their hybrids. Under about 100 eV, Hartree–Fock then made a like search of its own for the pair, and gives the lower of its two results. MP2 and CCSD(T) weren't run on that search's states.", "correlated_methods": "CCSD(T) is unrestricted MP2 in the triple-zeta basis, plus the difference between CCSD(T) and MP2 in the double-zeta one, without its highest empty orbitals. For the pair it's the lowest over the configurations that are lowest in r²SCAN, ωB97M-V or MP2. A run with an amplitude over 0.6 has broken down, and isn't counted, for the pair or for an atom. CCSD(T) also needs the same Hartree–Fock determinant in both bases. So under 100 eV it isn't given where a jump in the difference between their MP2 correlation energies suggests otherwise, as at about 0.2% of points. MP2 and CCSD(T) correlate the outer 31 of the 61 electrons, and are given only at distances where a gap still lies between those and the rest. In MP2 tests of four heavy pairs that freeze shallow shells, that raised the repulsion by up to 4% at 20 to 110 eV, and by up to 16% at a few eV.", "formulas": "ZBL, Kr–C and Molière aren't calculations of this pair. They're the general screened Coulomb formulas that simulators of sputtering and implantation use, with the last two on Firsov's screening length, as in SDTrimSP's manual (Mutzke et al., report IPP 2019-02).", "numerical_checks": "A sample of 89 pairs was searched again, about twice as widely. Atoms with open d shells are the hardest to search, and there is one such atom in 39 of those pairs, and two in 14. Of the sample's 1845 distances, the second search was over 0.05 eV lower at 5 (at worst by 0.08 eV, for Mg–La at 2.2 Å, or 4% of its energy of 2.11 eV), and the first at 4 (at worst by 0.12 eV, for Br–Zr at 2 Å, or 7.1% of its energy of -1.67 eV). At 24 test geometries of 12 pairs, a much finer grid, exact integrals on the same density, and dropping fewer nearly dependent functions each moved r²SCAN's repulsion by at most 0.004 eV, and at most 0.7%.", "lab_check": "This sort of pair hasn't been checked against measurements, which we have only for pairs of noble gases. Pairs of noble gases missed our check against 26 curves of 14 pairs, which were fitted to the scattering of fast beams between 1954 and 1974, and mostly come from one review (Leonas, Sov. Phys. Usp. 15, 266 (1973)). At the middles of those curves, from 0.4 to 78 eV, r²SCAN's closest approach is off by a mean 5.4% (the mark was 5%, the signed mean is +3.7% and the worst 13%), CCSD(T)'s by 5.4% and the ZBL formula's by 9.7%. In its changes between pairs, of a mean 0.61 Å, r²SCAN is off by 21% (the mark was a third), with the right sign in 219 of the 222 over 0.1 Å.", "doubts": ["Some of these results are doubtful; see the notes after them."], "free_atoms_in_r²SCAN": {"Ni": {"spin": 2, "highest_filled_level_eV": -4.99}, "As": {"spin": 3, "highest_filled_level_eV": -6.31}}, "energies_eV": [{"distance_Å": 0.25, "r²SCAN": 9516.6, "LDA": 9495.8, "PBE0": 9511.5, "ωB97M-V": 9516.4, "Hartree–Fock": 9522.9, "MP2": 9523.4, "CCSD(T)": 9522.4, "ZBL": 9737.1, "Kr–C": 9662.6, "Molière": 9648.7}, {"distance_Å": 0.3, "r²SCAN": 6243.5, "LDA": 6226.9, "PBE0": 6239.4, "ωB97M-V": 6243.7, "Hartree–Fock": 6247.6, "ZBL": 6320.0, "Kr–C": 6322.3, "Molière": 6530.8}, {"distance_Å": 0.35, "r²SCAN": 4192.1, "LDA": 4179.5, "PBE0": 4188.8, "ωB97M-V": 4192.6, "Hartree–Fock": 4194.7, "ZBL": 4281.3, "Kr–C": 4307.3, "Molière": 4626.5}, {"distance_Å": 0.4, "r²SCAN": 2834.0, "LDA": 2824.6, "PBE0": 2831.7, "ωB97M-V": 2834.6, "Hartree–Fock": 2834.7, "ZBL": 2998.8, "Kr–C": 3026.3, "Molière": 3384.6}, {"distance_Å": 0.45, "r²SCAN": 1986.6, "LDA": 1979.2, "PBE0": 1984.9, "ωB97M-V": 1987.3, "Hartree–Fock": 1986.9, "ZBL": 2157.6, "Kr–C": 2179.5, "Molière": 2534.3}, {"distance_Å": 0.5, "r²SCAN": 1441.9, "LDA": 1435.8, "PBE0": 1441.0, "ωB97M-V": 1443.2, "Hartree–Fock": 1443.5, "ZBL": 1587.0, "Kr–C": 1602.0, "Molière": 1930.5}, {"distance_Å": 0.6, "r²SCAN": 807.0, "LDA": 801.5, "PBE0": 807.0, "ωB97M-V": 808.5, "Hartree–Fock": 813.2, "ZBL": 904.1, "Kr–C": 909.5, "Molière": 1161.7}, {"distance_Å": 0.7, "r²SCAN": 467.7, "LDA": 463.5, "PBE0": 467.7, "ωB97M-V": 468.8, "Hartree–Fock": 472.5, "ZBL": 542.7, "Kr–C": 543.7, "Molière": 722.6}, {"distance_Å": 0.8, "r²SCAN": 277.0, "LDA": 273.9, "PBE0": 277.3, "ωB97M-V": 277.9, "Hartree–Fock": 281.4, "MP2": 277.8, "CCSD(T)": 277.8, "ZBL": 338.6, "Kr–C": 337.9, "Molière": 459.8}, {"distance_Å": 0.9, "r²SCAN": 164.2, "LDA": 161.1, "PBE0": 164.8, "ωB97M-V": 165.3, "Hartree–Fock": 169.4, "MP2": 164.9, "CCSD(T)": 164.9, "ZBL": 217.7, "Kr–C": 216.3, "Molière": 297.4}, {"distance_Å": 1.0, "r²SCAN": 96.1, "LDA": 93.55, "PBE0": 96.79, "ωB97M-V": 97.36, "Hartree–Fock": 102.0, "MP2": 94.97, "CCSD(T)": 96.6, "ZBL": 143.5, "Kr–C": 141.6, "Molière": 194.8}, {"distance_Å": 1.1, "r²SCAN": 56.84, "LDA": 54.58, "PBE0": 57.49, "ωB97M-V": 57.98, "Hartree–Fock": 62.68, "MP2": 55.67, "CCSD(T)": 57.36, "ZBL": 96.52, "Kr–C": 94.35, "Molière": 128.9}, {"distance_Å": 1.2, "r²SCAN": 33.88, "LDA": 31.8, "PBE0": 34.49, "ωB97M-V": 34.91, "Hartree–Fock": 39.86, "MP2": 32.64, "CCSD(T)": 34.44, "ZBL": 66.15, "Kr–C": 63.7, "Molière": 86.05}, {"distance_Å": 1.3, "r²SCAN": 19.97, "LDA": 17.87, "PBE0": 20.57, "ωB97M-V": 20.92, "Hartree–Fock": 26.15, "MP2": 18.45, "CCSD(T)": 20.59, "ZBL": 46.09, "Kr–C": 43.47, "Molière": 57.83}, {"distance_Å": 1.4, "r²SCAN": 11.24, "LDA": 9.038, "PBE0": 11.93, "ωB97M-V": 12.16, "Hartree–Fock": 17.63, "MP2": 9.311, "CCSD(T)": 11.72, "ZBL": 32.61, "Kr–C": 29.91, "Molière": 39.09}, {"distance_Å": 1.5, "r²SCAN": 5.628, "LDA": 3.521, "PBE0": 6.352, "ωB97M-V": 6.528, "Hartree–Fock": 11.68, "MP2": 3.506, "CCSD(T)": 6.118, "ZBL": 23.39, "Kr–C": 20.72, "Molière": 26.56}, {"distance_Å": 1.6, "r²SCAN": 2.136, "LDA": 0.111, "PBE0": 2.869, "ωB97M-V": 3.028, "Hartree–Fock": 7.82, "MP2": -0.155, "CCSD(T)": 2.622, "ZBL": 17.0, "Kr–C": 14.44, "Molière": 18.13}, {"distance_Å": 1.8, "r²SCAN": -1.199, "LDA": -3.088, "PBE0": -0.521, "ωB97M-V": -0.348, "Hartree–Fock": 3.661, "MP2": -3.735, "CCSD(T)": -0.748, "ZBL": 9.29, "Kr–C": 7.106, "Molière": 8.542}, {"distance_Å": 2.0, "r²SCAN": -2.227, "LDA": -3.858, "PBE0": -1.919, "ωB97M-V": -1.766, "Hartree–Fock": 1.699, "MP2": -1.986, "CCSD(T)": -1.702, "ZBL": 5.28, "Kr–C": 3.546, "Molière": 4.075}], "closest_approach": {"about": "The turning point of a head-on collision with that energy in the centre-of-mass frame, by interpolating each method's energies.", "values": [{"energy_eV": 1, "distance_Å": {"r²SCAN": 1.648, "LDA": 1.568, "PBE0": 1.687, "ωB97M-V": 1.697, "MP2": 1.563, "CCSD(T)": 1.669, "ZBL": 2.656, "Kr–C": 2.372, "Molière": 2.387}, "formulas'_errors_in_%_of_r²SCAN's_distance": {"ZBL": 61.2, "Kr–C": 44.0, "Molière": 44.9}, "of_the_methods_but_Hartree–Fock": {"spread_in_%_of_r²SCAN's_distance": 8.2, "against_ZBL": "all stop the atoms closer together"}}, {"energy_eV": 3, "distance_Å": {"r²SCAN": 1.57, "LDA": 1.512, "PBE0": 1.595, "ωB97M-V": 1.601, "Hartree–Fock": 1.852, "MP2": 1.511, "CCSD(T)": 1.586, "ZBL": 2.212, "Kr–C": 2.049, "Molière": 2.084}, "formulas'_errors_in_%_of_r²SCAN's_distance": {"ZBL": 40.9, "Kr–C": 30.5, "Molière": 32.7}, "of_the_methods_but_Hartree–Fock": {"spread_in_%_of_r²SCAN's_distance": 5.7, "against_ZBL": "all stop the atoms closer together"}}, {"energy_eV": 10, "distance_Å": {"r²SCAN": 1.419, "LDA": 1.386, "PBE0": 1.43, "ωB97M-V": 1.433, "Hartree–Fock": 1.538, "MP2": 1.391, "CCSD(T)": 1.426, "ZBL": 1.775, "Kr–C": 1.703, "Molière": 1.758}, "formulas'_errors_in_%_of_r²SCAN's_distance": {"ZBL": 25.1, "Kr–C": 20.1, "Molière": 23.9}, "of_the_methods_but_Hartree–Fock": {"spread_in_%_of_r²SCAN's_distance": 3.3, "against_ZBL": "all stop the atoms closer together"}}, {"energy_eV": 30, "distance_Å": {"r²SCAN": 1.223, "LDA": 1.211, "PBE0": 1.227, "ωB97M-V": 1.23, "Hartree–Fock": 1.267, "MP2": 1.215, "CCSD(T)": 1.227, "ZBL": 1.425, "Kr–C": 1.399, "Molière": 1.468}, "formulas'_errors_in_%_of_r²SCAN's_distance": {"ZBL": 16.5, "Kr–C": 14.4, "Molière": 20.0}, "of_the_methods_but_Hartree–Fock": {"spread_in_%_of_r²SCAN's_distance": 1.6, "against_ZBL": "all stop the atoms closer together"}}, {"energy_eV": 100, "distance_Å": {"r²SCAN": 0.992, "LDA": 0.988, "PBE0": 0.994, "ωB97M-V": 0.995, "Hartree–Fock": 1.004, "MP2": 0.991, "CCSD(T)": 0.993, "ZBL": 1.091, "Kr–C": 1.085, "Molière": 1.163}, "formulas'_errors_in_%_of_r²SCAN's_distance": {"ZBL": 9.9, "Kr–C": 9.4, "Molière": 17.1}, "of_the_methods_but_Hartree–Fock": {"spread_in_%_of_r²SCAN's_distance": 0.7, "against_ZBL": "all stop the atoms closer together"}}, {"energy_eV": 300, "distance_Å": {"r²SCAN": 0.785, "LDA": 0.783, "PBE0": 0.785, "ωB97M-V": 0.785, "Hartree–Fock": 0.787, "ZBL": 0.827, "Kr–C": 0.826, "Molière": 0.898}, "formulas'_errors_in_%_of_r²SCAN's_distance": {"ZBL": 5.4, "Kr–C": 5.3, "Molière": 14.4}, "of_the_methods_but_Hartree–Fock": {"spread_in_%_of_r²SCAN's_distance": 0.3, "against_ZBL": "all stop the atoms closer together"}}, {"energy_eV": 1000, "distance_Å": {"r²SCAN": 0.562, "LDA": 0.561, "PBE0": 0.562, "ωB97M-V": 0.562, "Hartree–Fock": 0.563, "ZBL": 0.581, "Kr–C": 0.583, "Molière": 0.631}, "formulas'_errors_in_%_of_r²SCAN's_distance": {"ZBL": 3.4, "Kr–C": 3.7, "Molière": 12.3}, "of_the_methods_but_Hartree–Fock": {"spread_in_%_of_r²SCAN's_distance": 0.2, "against_ZBL": "all stop the atoms closer together"}}, {"energy_eV": 3000, "distance_Å": {"r²SCAN": 0.3924, "LDA": 0.392, "PBE0": 0.3923, "ωB97M-V": 0.3925, "Hartree–Fock": 0.3925, "ZBL": 0.3999, "Kr–C": 0.4013, "Molière": 0.4204}, "formulas'_errors_in_%_of_r²SCAN's_distance": {"ZBL": 1.9, "Kr–C": 2.3, "Molière": 7.1}, "of_the_methods_but_Hartree–Fock": {"spread_in_%_of_r²SCAN's_distance": 0.1, "against_ZBL": "all stop the atoms closer together"}}]}, "momentum_transfer_cross_section": {"about": "The classical scattering integral of 1 − cos θ over the impact area, at that energy in the centre-of-mass frame, by our own quadrature. A calculated curve counts only where it's positive, so the pair's attraction is left out. The nuclear stopping is the energy that the moving atom loses to one at rest, integrated over the impact area, and so is that area times half its loss in a head-on collision. It's for the elements' mean masses, and leaves out electronic stopping.", "values": [{"energy_eV": 100, "area_Å²": {"r²SCAN": 3.55, "LDA": 3.51, "PBE0": 3.55, "ωB97M-V": 3.56, "MP2": 3.54, "CCSD(T)": 3.56, "ZBL": 4.4, "Kr–C": 4.34, "Molière": 4.91}, "formulas'_errors_in_%_of_r²SCAN's_area": {"ZBL": 24.0, "Kr–C": 22.3, "Molière": 38.3}, "nuclear_stopping": {"Ni on As": {"energy_in_the_laboratory_eV": 178, "eV_Å²": {"r²SCAN": 312.0, "ZBL": 387.0}}, "As on Ni": {"energy_in_the_laboratory_eV": 228, "eV_Å²": {"r²SCAN": 398.0, "ZBL": 493.0}}}}, {"energy_eV": 300, "area_Å²": {"r²SCAN": 2.29, "LDA": 2.28, "PBE0": 2.29, "ωB97M-V": 2.3, "ZBL": 2.6, "Kr–C": 2.6, "Molière": 3.04}, "formulas'_errors_in_%_of_r²SCAN's_area": {"ZBL": 13.5, "Kr–C": 13.3, "Molière": 32.6}, "nuclear_stopping": {"Ni on As": {"energy_in_the_laboratory_eV": 535, "eV_Å²": {"r²SCAN": 604.0, "ZBL": 686.0}}, "As on Ni": {"energy_in_the_laboratory_eV": 683, "eV_Å²": {"r²SCAN": 771.0, "ZBL": 875.0}}}}, {"energy_eV": 1000, "area_Å²": {"r²SCAN": 1.25, "LDA": 1.24, "PBE0": 1.25, "ωB97M-V": 1.25, "ZBL": 1.34, "Kr–C": 1.35, "Molière": 1.59}, "formulas'_errors_in_%_of_r²SCAN's_area": {"ZBL": 7.4, "Kr–C": 7.8, "Molière": 27.8}, "nuclear_stopping": {"Ni on As": {"energy_in_the_laboratory_eV": 1783, "eV_Å²": {"r²SCAN": 1100.0, "ZBL": 1180.0}}, "As on Ni": {"energy_in_the_laboratory_eV": 2276, "eV_Å²": {"r²SCAN": 1400.0, "ZBL": 1500.0}}}}, {"energy_eV": 3000, "area_Å²": {"r²SCAN": 0.631, "LDA": 0.63, "PBE0": 0.631, "ωB97M-V": 0.631, "ZBL": 0.665, "Kr–C": 0.67, "Molière": 0.764}, "formulas'_errors_in_%_of_r²SCAN's_area": {"ZBL": 5.4, "Kr–C": 6.2, "Molière": 21.1}, "nuclear_stopping": {"Ni on As": {"energy_in_the_laboratory_eV": 5350, "eV_Å²": {"r²SCAN": 1660.0, "ZBL": 1750.0}}, "As on Ni": {"energy_in_the_laboratory_eV": 6829, "eV_Å²": {"r²SCAN": 2120.0, "ZBL": 2240.0}}}}]}, "electronic_states": {"about": "In r²SCAN. The screening is the energy as a share of the bare nuclei's repulsion. The spin is the excess of electrons with one spin over those with the other, or 2S. Where S² is well over S(S + 1), the determinant mixes several spin states, and its spin needn't be the true ground state's. Other methods' spins are given where their lowest configuration's differs. A dipole is positive if the second atom's end is. The next configuration's energy is over the lowest's, and is given only where one that was run lies within 1 eV. It has to differ in its numbers of σ, π, δ or φ electrons, or of doubly filled orbitals.", "values": [{"distance_Å": 0.25, "screening": 0.179, "electrons": "25 σ, 24 π, 12 δ", "spin": 1, "S²": 0.75, "highest_filled_level_eV": -6.26, "dipole_D": -1.14, "starts_tried": 8}, {"distance_Å": 0.3, "screening": 0.141, "electrons": "26 σ, 24 π, 11 δ", "spin": 1, "S²": 0.75, "highest_filled_level_eV": -6.38, "dipole_D": 0.45, "next_configuration_eV": 0.75, "starts_tried": 9}, {"distance_Å": 0.35, "screening": 0.11, "electrons": "27 σ, 24 π, 10 δ", "spin": 3, "S²": 3.75, "highest_filled_level_eV": -3.78, "dipole_D": 0.02, "next_configuration_eV": 0.89, "starts_tried": 18}, {"distance_Å": 0.4, "screening": 0.0852, "electrons": "27 σ, 24 π, 10 δ", "spin": 3, "S²": 3.75, "highest_filled_level_eV": -2.89, "dipole_D": 0.09, "spin_in_other_methods": {"ωB97M-V": 1, "Hartree–Fock": 1}, "next_configuration_eV": 0.14, "starts_tried": 20}, {"distance_Å": 0.45, "screening": 0.0672, "electrons": "27 σ, 25 π, 9 δ", "spin": 3, "S²": 3.75, "highest_filled_level_eV": -2.92, "dipole_D": 2.37, "spin_in_other_methods": {"LDA": 1, "PBE0": 1, "ωB97M-V": 1}, "next_configuration_eV": 0.04, "starts_tried": 25}, {"distance_Å": 0.5, "screening": 0.0542, "electrons": "27 σ, 26 π, 8 δ", "spin": 3, "S²": 3.75, "highest_filled_level_eV": -3.42, "dipole_D": 3.22, "starts_tried": 19}, {"distance_Å": 0.6, "screening": 0.0364, "electrons": "26 σ, 27 π, 8 δ", "spin": 1, "S²": 0.76, "highest_filled_level_eV": -4.75, "dipole_D": 2.02, "starts_tried": 8}, {"distance_Å": 0.7, "screening": 0.0246, "electrons": "25 σ, 28 π, 8 δ", "spin": 1, "S²": 0.76, "highest_filled_level_eV": -6.27, "dipole_D": 0.68, "starts_tried": 7}, {"distance_Å": 0.8, "screening": 0.0167, "electrons": "25 σ, 28 π, 8 δ", "spin": 1, "S²": 0.76, "highest_filled_level_eV": -6.6, "dipole_D": -0.27, "starts_tried": 7}, {"distance_Å": 0.9, "screening": 0.0111, "electrons": "26 σ, 27 π, 8 δ", "spin": 1, "S²": 0.88, "highest_filled_level_eV": -5.19, "dipole_D": -0.82, "next_configuration_eV": 0.78, "starts_tried": 12}, {"distance_Å": 1.0, "screening": 0.00722, "electrons": "27 σ, 26 π, 8 δ", "spin": 3, "S²": 3.75, "highest_filled_level_eV": -4.99, "dipole_D": 1.12, "next_configuration_eV": 0.43, "starts_tried": 13}, {"distance_Å": 1.1, "screening": 0.0047, "electrons": "27 σ, 26 π, 8 δ", "spin": 3, "S²": 3.76, "highest_filled_level_eV": -5.43, "dipole_D": 0.58, "starts_tried": 11}, {"distance_Å": 1.2, "screening": 0.00306, "electrons": "27 σ, 26 π, 8 δ", "spin": 3, "S²": 3.76, "highest_filled_level_eV": -5.18, "dipole_D": -0.02, "next_configuration_eV": 0.69, "starts_tried": 28}, {"distance_Å": 1.3, "screening": 0.00195, "electrons": "27 σ, 26 π, 8 δ", "spin": 3, "S²": 3.76, "highest_filled_level_eV": -5.01, "dipole_D": -0.51, "spin_in_other_methods": {"LDA": 1, "MP2": 1}, "next_configuration_eV": 0.22, "starts_tried": 30}, {"distance_Å": 1.4, "screening": 0.00118, "electrons": "28 σ, 25 π, 8 δ", "spin": 1, "S²": 0.76, "highest_filled_level_eV": -4.87, "dipole_D": -0.63, "spin_in_other_methods": {"PBE0": 3, "Hartree–Fock": 3}, "next_configuration_eV": 0.09, "starts_tried": 32}, {"distance_Å": 1.5, "screening": 0.000635, "electrons": "28 σ, 25 π, 8 δ", "spin": 1, "S²": 0.76, "highest_filled_level_eV": -4.81, "dipole_D": -0.96, "spin_in_other_methods": {"Hartree–Fock": 3}, "next_configuration_eV": 0.26, "starts_tried": 32}, {"distance_Å": 1.6, "screening": 0.000257, "electrons": "28 σ, 25 π, 8 δ", "spin": 1, "S²": 0.76, "highest_filled_level_eV": -4.79, "dipole_D": -1.23, "spin_in_other_methods": {"Hartree–Fock": 3}, "next_configuration_eV": 0.35, "starts_tried": 32}, {"distance_Å": 1.8, "screening": -0.000162, "electrons": "28 σ, 25 π, 8 δ", "spin": 1, "S²": 0.77, "highest_filled_level_eV": -4.81, "dipole_D": -1.64, "spin_in_other_methods": {"PBE0": 3, "ωB97M-V": 3, "Hartree–Fock": 3}, "next_configuration_eV": 0.25, "starts_tried": 39}, {"distance_Å": 2.0, "screening": -0.000335, "electrons": "28 σ, 26 π, 7 δ", "spin": 3, "S²": 3.76, "highest_filled_level_eV": -5.33, "dipole_D": -2.46, "spin_in_other_methods": {"LDA": 1, "Hartree–Fock": 5}, "next_configuration_eV": 0.09, "starts_tried": 46}]}, "convergence_with_the_basis": [{"distance_Å": 0.4, "r²SCAN_eV": {"double_zeta": 2876.4, "triple_zeta": 2834.0, "quadruple_zeta": 2831.1}, "triple_over_quadruple_in_%": 0.1}, {"distance_Å": 0.8, "r²SCAN_eV": {"double_zeta": 279.5, "triple_zeta": 277.0, "quadruple_zeta": 276.7}, "triple_over_quadruple_in_%": 0.1}, {"distance_Å": 1.2, "r²SCAN_eV": {"double_zeta": 34.17, "triple_zeta": 33.88, "quadruple_zeta": 33.8}, "triple_over_quadruple_in_%": 0.2}, {"distance_Å": 1.6, "r²SCAN_eV": {"double_zeta": 2.198, "triple_zeta": 2.136, "quadruple_zeta": 2.131}, "triple_over_quadruple_in_%": 0.2}], "against_VASP": {"about": "How close VASP's PAW files can come. These are other runs than those above: r²SCAN without spin and with Fermi smearing of 0.3 eV, for the pair and its atoms, so that both codes treat spin and occupations alike. The values are free energies. VASP had its PBE-made files, a cubic box of 11 Å and the stated cutoff. Its error is against PySCF with all electrons, and includes those of its frozen cores, its overlapping spheres, its cutoff and its box, and that of PySCF's basis. The box's reached 3.5% in tests with Cs, at 3 eV. VASP's error is given as a percentage only where the all-electron repulsion is over 3 eV. A null is a run that didn't converge or finish, as VASP's may not where its spheres overlap far.", "values": [{"distance_Å": 0.9, "all_electrons_eV": 162.6, "VASP_eV": {"Ni and As at 400 eV": 68.91, "Ni_pv and As_d at 400 eV": 173.2, "Ni_sv_GW and As_sv_GW at 900 eV": 172.8}, "error_in_%": {"Ni and As at 400 eV": -57.6, "Ni_pv and As_d at 400 eV": 6.5, "Ni_sv_GW and As_sv_GW at 900 eV": 6.3}}, {"distance_Å": 1.0, "all_electrons_eV": 94.74, "VASP_eV": {"Ni and As at 400 eV": 44.77, "Ni_pv and As_d at 400 eV": 87.25, "Ni_sv_GW and As_sv_GW at 900 eV": 91.86}, "error_in_%": {"Ni and As at 400 eV": -52.7, "Ni_pv and As_d at 400 eV": -7.9, "Ni_sv_GW and As_sv_GW at 900 eV": -3.0}}, {"distance_Å": 1.1, "all_electrons_eV": 55.79, "VASP_eV": {"Ni and As at 400 eV": 30.59, "Ni_pv and As_d at 400 eV": 44.71, "Ni_sv_GW and As_sv_GW at 900 eV": 52.1}, "error_in_%": {"Ni and As at 400 eV": -45.2, "Ni_pv and As_d at 400 eV": -19.9, "Ni_sv_GW and As_sv_GW at 900 eV": -6.6}}, {"distance_Å": 1.2, "all_electrons_eV": 32.66, "VASP_eV": {"Ni and As at 400 eV": 21.2, "Ni_pv and As_d at 400 eV": 24.45, "Ni_sv_GW and As_sv_GW at 900 eV": 30.8}, "error_in_%": {"Ni and As at 400 eV": -35.1, "Ni_pv and As_d at 400 eV": -25.1, "Ni_sv_GW and As_sv_GW at 900 eV": -5.7}}, {"distance_Å": 1.3, "all_electrons_eV": 18.44, "VASP_eV": {"Ni and As at 400 eV": 13.89, "Ni_pv and As_d at 400 eV": 14.15, "Ni_sv_GW and As_sv_GW at 900 eV": 17.88}, "error_in_%": {"Ni and As at 400 eV": -24.7, "Ni_pv and As_d at 400 eV": -23.2, "Ni_sv_GW and As_sv_GW at 900 eV": -3.0}}, {"distance_Å": 1.4, "all_electrons_eV": 9.534, "VASP_eV": {"Ni and As at 400 eV": 8.011, "Ni_pv and As_d at 400 eV": 7.988, "Ni_sv_GW and As_sv_GW at 900 eV": 9.481}, "error_in_%": {"Ni and As at 400 eV": -16.0, "Ni_pv and As_d at 400 eV": -16.2, "Ni_sv_GW and As_sv_GW at 900 eV": -0.6}}, {"distance_Å": 1.5, "all_electrons_eV": 3.935, "VASP_eV": {"Ni and As at 400 eV": 3.558, "Ni_pv and As_d at 400 eV": 3.692, "Ni_sv_GW and As_sv_GW at 900 eV": 3.992}, "error_in_%": {"Ni and As at 400 eV": -9.6, "Ni_pv and As_d at 400 eV": -6.2, "Ni_sv_GW and As_sv_GW at 900 eV": 1.5}}, {"distance_Å": 1.6, "all_electrons_eV": 0.44, "VASP_eV": {"Ni and As at 400 eV": 0.414, "Ni_pv and As_d at 400 eV": 0.574, "Ni_sv_GW and As_sv_GW at 900 eV": 0.498}}, {"distance_Å": 1.8, "all_electrons_eV": -2.923, "VASP_eV": {"Ni and As at 400 eV": -2.886, "Ni_pv and As_d at 400 eV": -2.856, "Ni_sv_GW and As_sv_GW at 900 eV": -2.891}}, {"distance_Å": 2.0, "all_electrons_eV": -3.848, "VASP_eV": {"Ni and As at 400 eV": -3.819, "Ni_pv and As_d at 400 eV": -3.828, "Ni_sv_GW and As_sv_GW at 900 eV": -3.822}}, {"distance_Å": 2.2, "all_electrons_eV": -3.763, "VASP_eV": {"Ni and As at 400 eV": -3.732, "Ni_pv and As_d at 400 eV": -3.745, "Ni_sv_GW and As_sv_GW at 900 eV": -3.74}}]}, "notes_on_the_results": {"doubts": ["The free Ni atom was run several times, for different pairs, and ended in determinants within 0.001 eV of each other, which differ in how its open shell is filled. Their highest filled levels run from -5.02 to -4.99 eV, so that level is unsure by 0.6%.", "At 1.3, 1.4, 1.5, 1.6, 1.8 Å MP2 is over 1.5 eV and over 10% from CCSD(T), so its second order isn't enough there."]}, "run_times": ["a free atom's levels in PySCF, in r²SCAN and then Hartree–Fock, to choose its frozen core, 2 runs (1 atoms): 3 to 14 s each on 16 vCPUs (AMD EPYC, Intel Xeon).", "all-electron runs of a free atom in PySCF: a search of its configurations in r²SCAN, and then LDA, PBE0, ωB97M-V, Hartree–Fock, MP2 and CCSD(T), 2 runs (1 atoms): 27 to 200 s each on 16 vCPUs (AMD EPYC, Intel Xeon).", "all-electron runs of the pair at each distance in PySCF: a search of its configurations in r²SCAN, and then LDA, PBE0, ωB97M-V, Hartree–Fock, MP2 and CCSD(T) (2 atoms): 3,525 s on 32 vCPUs (Intel Xeon).", "a search of the pair's configurations, in all-electron Hartree–Fock in PySCF (2 atoms): 1,645 s on 16 vCPUs (Intel Xeon).", "all-electron runs of a free atom in PySCF, from each high-spin filling of its s and d orbitals: r²SCAN, LDA, PBE0, ωB97M-V, Hartree–Fock, MP2 and CCSD(T) (1 atoms): 191 s on 16 vCPUs (AMD EPYC).", "all-electron r²SCAN single points without spin in PySCF, of the pair and its atoms (2 atoms): 178 s on 16 vCPUs (Intel Xeon)."]}